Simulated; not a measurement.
{"subject": "A step of wet etching: the Ge–O bond of Ge(OH)₃–OSiH₃, attacked in water by Cl⁻, with 3 further water molecules", "context": "The cluster is a free molecule that stands for one site of SiGe's oxide, with no lattice to hold it. The etchant is met in chloride baths. Clusters and etchants are crossed systematically, so this needn't be a workable etch, and one step's rate isn't a film's etch rate.", "cluster_smiles": "[OH][Ge:1]([OH])([OH])[O:2][SiH3]", "etchant_smiles": "[Cl-:3]", "numbered_atoms": "1 is the centre, 2 leaves it, and 3 or an atom like it attacks. Protons on N, O, S and halogens are free to move, so the names are of the starting forms.", "total_charge": -1, "method": {"search": "A learned potential (OrbMol-v2), with a correction for the solvent that we fitted to DFT, searched at random for the complexes, intermediates and saddles, with protons passing directly or by way of the other molecules. It kept only paths on which the named etchant breaks the named bond, though a water may bind the centre too, and which leave the cluster's other bonds whole. So an attack by another of the molecules, on another bond or on a capping group may be faster. Most of that search ran on a quicker network that we taught to copy the potential, which then refined the lowest. All structures are closed shells, so no path by way of radicals, or of the solid's own electrons and holes, was searched.", "structures_and_vibrations": "B3LYP-D4 in PySCF, in a C-PCM continuum of water with SMD's radii (but at least 2 Å for metals), then converged the lowest candidates, followed each saddle downhill to both its ends by relaxations in short steps, and gave the vibrations, by differences of its forces. Its basis is def2-SVP on H to F, and def2-TZVP on heavier atoms without the main groups' f functions, with diffuse functions on N, chalcogens and halogens. Every structure, vibration and energy here is from DFT or beyond. ", "energies": "Final energies are single points by PySCF, in the def2-TZVPD basis with density fitting, in SMD's continuum of water at 25 °C, with SMD18's radii for Br and I and at least 2 Å for each metal. Elements past Kr have def2's scalar-relativistic core potentials, and there is no other relativity, no spin–orbit coupling and no counterpoise correction. The second continuum is C-PCM, with 1.2 times the van der Waals radii (1.32 Å for H, and at least 2.4 Å for metals) and no surface tensions. The values in a vacuum are on the same structures. There most ions with two or more negative charges don't bind their last electrons, which only the basis holds in. CCSD(T) is a composite estimate of its basis limit in a vacuum, with ωB97M-V's solvation energy added: Hartree–Fock in quadruple zeta, MP2's correlation extrapolated from triple and quadruple zeta (both by PySCF), and Psi4's DLPNO-CCSD(T) less its local MP2 in triple zeta, with its normal cut-offs, but for a tight one on pairs and looser ones on triples. The bases are jun-cc-pV(n+d)Z for H, B to F and Al to Cl, cc-pwCVnZ for the d block, and aug-cc-pwCVnZ less its highest diffuse shell for the heavier p block, with core potentials from Cu on. The d block's outer cores and the heavier p block's d shells are correlated, and other cores are frozen. On 14 small reactions of ours, the local approximation was 0.014 eV (0.6% of their mean size) from canonical CCSD(T) on average, and at most 0.04 eV (3%), and bound every complex a little too weakly.", "charges_and_bond_orders": "Charges, Wiberg's bond orders (both in intrinsic atomic orbitals) and frontier levels are ωB97M-V's in SMD. Atoms are numbered by their lines in that point's own structure, and angles are in degrees.", "free_energies": "A free energy adds to each method's energy the zero-point and thermal terms of a rigid rotor and harmonic oscillator, with Grimme's free-rotor entropy for soft modes, at 1 mol/L. Each state is the lowest arrangement that was found for it, with no symmetry number or entropy of conformers, so values are for one bond. Changes of conformer and of hydrogen bonds, the moves of protons away from an intermediate's centre or within the reactants' and products' complexes, and a metal's uptake of water are all taken to be fast.", "barriers_and_rates": "The barrier is the largest rise in free energy along the path, from the separate reactants, their complex, or any intermediate that is reached before that rise's top. B3LYP-D4, with estimated thermal terms, judges which minima off the path are so reached. But where such a minimum seemed deep enough to raise the barrier, and its way in lay within about 30 kJ/mol of that top, ωB97M-V at 25 °C settles it for all methods. Every method's barrier is along the path that is lowest by ωB97M-V, which needn't be its own lowest. Rates are Eyring's, with no tunnelling or recrossing. The continuum is that of pure water at 25 °C at every temperature, which is a rough stand-in for a hot or concentrated bath, and its own entropy is counted in the energy. Bringing molecules together costs a gas's entropy here, so a barrier from the separate reactants probably grows too fast with temperature, by roughly 15 kJ/mol in 100 K, and these rates give no reliable activation energy."}, "known_errors": "These calculations missed their check against measurements, in every method. On 31 measured rates of molecules in water, ωB97M-V's barriers are 13 kJ/mol (17%) off on average, which is over a hundredfold in rate. It orders 49 of 53 clearly different pairs of molecules' rates rightly, but its differences are about as far off as the measured ones are large. Against 19 etch rates of Si, Ge and their compounds, each taken as one site's barrier, it's 27 kJ/mol (30%) off, and orders only 16 of 21 clear pairs rightly, so it doesn't predict selectivities. Its 22 activation energies are 30 kJ/mol (51%) too low on average. No molecule tested an oxidation, fluoride's attack on Si, or any bond of Si or Ge but Si–O, and nothing tested HfO₂, ZrO₂, a low-k film or any III–V compound but AlN. In our own tests, three new searches in place of the one, with an earlier and less thorough way of following them up, moved 102 barriers by 4 kJ/mol (6%) on average, 13 of them by over 10, and by at most 26. Converging and vibrating the structures again in a triple-zeta basis on every atom moved 21 smaller cases' barriers by 1.2 kJ/mol (1.4%) on average, and by at most 4. The forces leave out the grid's response. Adding it, on a finer grid, moved 34 structures' free energies by 0.3 kJ/mol on average (0.4% of a typical barrier), and by at most 3.", "separate_reactants": {"about": "The zero of every level is the cluster alone at 1 mol/L, and the etchant together with its waters at 1 mol/L, each in the continuum. The etchant's waters are arranged as in a further search, for forms with fewer hydrogen bonds, whose softer vibrations lower the free energy. ", "cluster": {"centre": "Ge2", "centre's_charge": 1.8, "centre's_neighbours": [{"atoms": "Ge2–O5", "group": "O(Si), which leaves", "length_ang": 1.762, "bond_order": 0.74, "charge": -0.98, "hydrogen_bonds_accepted": 0}, {"atoms": "Ge2–O1", "group": "OH", "length_ang": 1.772, "bond_order": 0.78, "charge": -0.86, "hydrogen_bonds_accepted": 0, "angle_from_the_leaving_atom": 102}, {"atoms": "Ge2–O3", "group": "OH", "length_ang": 1.771, "bond_order": 0.78, "charge": -0.87, "hydrogen_bonds_accepted": 0, "angle_from_the_leaving_atom": 113}, {"atoms": "Ge2–O4", "group": "OH", "length_ang": 1.771, "bond_order": 0.78, "charge": -0.87, "hydrogen_bonds_accepted": 0, "angle_from_the_leaving_atom": 112}], "highest_filled_eV": -11.138, "lowest_empty_eV": 0.47, "imaginary_modes_counted_as_real_per_cm": ["2i"]}, "etchant_with_its_waters": {"molecules": "Cl⁻ + 3 H₂O", "highest_filled_eV": -9.739, "imaginary_modes_counted_as_real_per_cm": ["16i"]}}, "mechanism": "associative: the centre takes a new group, and the bond breaks afterwards", "lowest_path_found": [{"point": "the reactants' complex", "molecules": "GeSiH₆O₄ + Cl⁻ + 3 H₂O", "free_energy_at_25_C_kJ_per_mol": {"ωB97M-V": 19.1, "PBE0-D3(BJ)": 12.0, "r²SCAN-D4": 9.1, "LC-ωPBE-D3(BJ)": 23.6, "ωB97M-V in C-PCM": 8.5}, "energy_without_thermal_terms_by_ωB97M-V_kJ_per_mol": -61.7, "centre": "Ge2", "centre's_charge": 1.77, "centre's_neighbours": [{"atoms": "Ge2–O5", "group": "O(Si), which leaves", "length_ang": 1.764, "bond_order": 0.74, "charge": -0.98, "hydrogen_bonds_accepted": 0}, {"atoms": "Ge2–O1", "group": "OH", "length_ang": 1.771, "bond_order": 0.79, "charge": -0.89, "hydrogen_bonds_accepted": 0, "angle_from_the_leaving_atom": 105}, {"atoms": "Ge2–O3", "group": "OH", "length_ang": 1.775, "bond_order": 0.78, "charge": -0.89, "hydrogen_bonds_accepted": 0, "angle_from_the_leaving_atom": 106}, {"atoms": "Ge2–O4", "group": "OH", "length_ang": 1.77, "bond_order": 0.79, "charge": -0.9, "hydrogen_bonds_accepted": 0, "angle_from_the_leaving_atom": 106}]}, {"point": "saddle 1", "what": "Between the two ends of its descents, Ge2–Cl7 forms.", "unstable_mode_per_cm": "76i", "that_mode_mostly_changes": ["Ge2–Cl7"], "free_energy_at_25_C_kJ_per_mol": {"ωB97M-V": 45.2, "PBE0-D3(BJ)": 44.6, "r²SCAN-D4": 38.0, "LC-ωPBE-D3(BJ)": 54.1, "ωB97M-V in C-PCM": 31.4}, "energy_without_thermal_terms_by_ωB97M-V_kJ_per_mol": -39.7, "centre": "Ge2", "centre's_charge": 1.68, "centre's_neighbours": [{"atoms": "Ge2–O5", "group": "O(Si), which leaves", "length_ang": 1.818, "bond_order": 0.63, "charge": -0.98, "hydrogen_bonds_accepted": 1}, {"atoms": "Ge2–O1", "group": "OH", "length_ang": 1.787, "bond_order": 0.76, "charge": -0.86, "hydrogen_bonds_accepted": 0, "angle_from_the_leaving_atom": 97}, {"atoms": "Ge2–O3", "group": "OH", "length_ang": 1.772, "bond_order": 0.79, "charge": -0.89, "hydrogen_bonds_accepted": 0, "angle_from_the_leaving_atom": 103}, {"atoms": "Ge2–O4", "group": "OH", "length_ang": 1.797, "bond_order": 0.72, "charge": -0.84, "hydrogen_bonds_accepted": 1, "angle_from_the_leaving_atom": 96}, {"atoms": "Ge2–Cl7", "group": "Cl", "length_ang": 2.776, "bond_order": 0.28, "charge": -0.73, "hydrogen_bonds_accepted": 0, "angle_from_the_leaving_atom": 172}]}, {"point": "intermediate 1", "what": "an adduct", "molecules": "GeSiH₆O₄Cl⁻ + 3 H₂O", "free_energy_at_25_C_kJ_per_mol": {"ωB97M-V": 41.5, "PBE0-D3(BJ)": 41.2, "r²SCAN-D4": 32.3, "LC-ωPBE-D3(BJ)": 50.2, "ωB97M-V in C-PCM": 31.1}, "energy_without_thermal_terms_by_ωB97M-V_kJ_per_mol": -42.9, "centre": "Ge2", "centre's_charge": 1.63, "centre's_neighbours": [{"atoms": "Ge2–O5", "group": "O(Si), which leaves", "length_ang": 1.852, "bond_order": 0.58, "charge": -0.99, "hydrogen_bonds_accepted": 1}, {"atoms": "Ge2–O1", "group": "OH", "length_ang": 1.802, "bond_order": 0.73, "charge": -0.87, "hydrogen_bonds_accepted": 0, "angle_from_the_leaving_atom": 92}, {"atoms": "Ge2–O3", "group": "OH", "length_ang": 1.786, "bond_order": 0.76, "charge": -0.89, "hydrogen_bonds_accepted": 0, "angle_from_the_leaving_atom": 98}, {"atoms": "Ge2–O4", "group": "OH", "length_ang": 1.812, "bond_order": 0.7, "charge": -0.84, "hydrogen_bonds_accepted": 1, "angle_from_the_leaving_atom": 91}, {"atoms": "Ge2–Cl7", "group": "Cl", "length_ang": 2.514, "bond_order": 0.46, "charge": -0.62, "hydrogen_bonds_accepted": 0, "angle_from_the_leaving_atom": 175}]}, {"point": "saddle 2", "what": "Between the two ends of its descents, Ge2–O5 breaks.", "unstable_mode_per_cm": "94i", "that_mode_mostly_changes": ["Ge2–O5"], "free_energy_at_25_C_kJ_per_mol": {"ωB97M-V": 90.7, "PBE0-D3(BJ)": 85.9, "r²SCAN-D4": 76.4, "LC-ωPBE-D3(BJ)": 95.7, "ωB97M-V in C-PCM": 87.7}, "energy_without_thermal_terms_by_ωB97M-V_kJ_per_mol": 12.6, "centre": "Ge2", "centre's_charge": 1.59, "centre's_neighbours": [{"atoms": "Ge2–O5", "group": "O(Si), which leaves", "length_ang": 2.631, "bond_order": 0.13, "charge": -1.04, "hydrogen_bonds_accepted": 2}, {"atoms": "Ge2–O1", "group": "OH", "length_ang": 1.782, "bond_order": 0.77, "charge": -0.87, "hydrogen_bonds_accepted": 0, "angle_from_the_leaving_atom": 72}, {"atoms": "Ge2–O3", "group": "OH", "length_ang": 1.774, "bond_order": 0.79, "charge": -0.88, "hydrogen_bonds_accepted": 0, "angle_from_the_leaving_atom": 84}, {"atoms": "Ge2–O4", "group": "OH", "length_ang": 1.77, "bond_order": 0.79, "charge": -0.88, "hydrogen_bonds_accepted": 0, "angle_from_the_leaving_atom": 84}, {"atoms": "Ge2–Cl7", "group": "Cl", "length_ang": 2.21, "bond_order": 0.78, "charge": -0.41, "hydrogen_bonds_accepted": 0, "angle_from_the_leaving_atom": 170}]}, {"point": "the products' complex", "molecules": "GeH₄O₄Cl⁻ + SiH₄O + 2 H₂O", "free_energy_at_25_C_kJ_per_mol": {"ωB97M-V": 46.5, "PBE0-D3(BJ)": 46.4, "r²SCAN-D4": 38.3, "LC-ωPBE-D3(BJ)": 53.9, "ωB97M-V in C-PCM": 38.5}, "energy_without_thermal_terms_by_ωB97M-V_kJ_per_mol": -31.3, "centre": "Ge2", "centre's_charge": 1.64, "centre's_neighbours": [{"atoms": "Ge2–O5", "group": "OH(Si), which leaves", "length_ang": 3.89, "bond_order": 0, "charge": -0.94, "hydrogen_bonds_accepted": 0}, {"atoms": "Ge2–O1", "group": "OH", "length_ang": 1.797, "bond_order": 0.74, "charge": -0.88, "hydrogen_bonds_accepted": 0}, {"atoms": "Ge2–O3", "group": "OH", "length_ang": 1.849, "bond_order": 0.6, "charge": -0.82, "hydrogen_bonds_accepted": 2}, {"atoms": "Ge2–O4", "group": "OH", "length_ang": 1.8, "bond_order": 0.71, "charge": -0.83, "hydrogen_bonds_accepted": 1}, {"atoms": "Ge2–Cl7", "group": "Cl", "length_ang": 2.541, "bond_order": 0.43, "charge": -0.63, "hydrogen_bonds_accepted": 0}, {"atoms": "Ge2–O8", "group": "OH", "length_ang": 1.797, "bond_order": 0.74, "charge": -0.88, "hydrogen_bonds_accepted": 0}], "imaginary_modes_counted_as_real_per_cm": ["17i"]}], "barrier": {"at_25_C_kJ_per_mol": {"ωB97M-V": 90.7, "PBE0-D3(BJ)": 85.9, "r²SCAN-D4": 76.4, "LC-ωPBE-D3(BJ)": 95.7, "ωB97M-V in C-PCM": 87.7}, "range_over_the_methods_kJ_per_mol": 19.3, "that_range_as_percent_of_ωB97M-V's_barrier": 21, "by_ωB97M-V_it_runs": "from the separate reactants to saddle 2", "its_parts_by_ωB97M-V_kJ_per_mol": {"energy_in_a_vacuum": -67.6, "the_continuum": 80.2, "zero_point_energy": 13.4, "thermal_enthalpy": -7.2, "minus_T_times_entropy": 71.9}, "the_same_rise_by_the_structures'_B3LYP-D4_kJ_per_mol": 78.8}, "rates": [{"celsius": 25, "barrier_by_ωB97M-V_kJ_per_mol": 90.7, "log10_of_the_rate_per_second_with_1_mol_per_L_of_etchant": {"ωB97M-V": -3.1, "PBE0-D3(BJ)": -2.3, "r²SCAN-D4": -0.6, "LC-ωPBE-D3(BJ)": -4.0, "ωB97M-V in C-PCM": -2.6}, "log10_of_the_dilute_rate_constant_from_the_separate_reactants_by_ωB97M-V_L_per_mol_s": -3.1}, {"celsius": 80, "barrier_by_ωB97M-V_kJ_per_mol": 103.8, "log10_of_the_rate_per_second_with_1_mol_per_L_of_etchant": {"ωB97M-V": -2.5, "PBE0-D3(BJ)": -1.8, "r²SCAN-D4": -0.4, "LC-ωPBE-D3(BJ)": -3.2, "ωB97M-V in C-PCM": -2.0}}], "net_reaction": {"about": "That bond's reaction with the neutral reagent, between separate molecules in the continuum with no explicit water, each at 1 mol/L but for water, which is pure. Against eight measured equilibria, ωB97M-V's net reactions are 28 kJ/mol (109%) too favourable for the four in which HF replaces a borate's OH, and 6 (47%) off on average for the rest.", "smiles": "Cl + [OH][Ge]([OH])([OH])[O][SiH3] >> O[SiH3] + [OH][Ge]([OH])([OH])[Cl]", "free_energy_at_25_C_kJ_per_mol": {"ωB97M-V": -26.1, "PBE0-D3(BJ)": -31.1, "r²SCAN-D4": -28.1, "LC-ωPBE-D3(BJ)": -23.0, "CCSD(T)": -23.5, "ωB97M-V in C-PCM": -20.0}, "energy_without_thermal_terms_by_ωB97M-V_kJ_per_mol": -28.0}, "other_saddles_or_held_points": {"about": "These are the structures' own B3LYP-D4 energies, with no thermal terms, above the reactants' complex. None is on the paths above.", "list": [{"between": ["the reactants' complex", "an adduct"], "is_a_saddle": true, "energy_kJ_per_mol": 63.0, "changing_bonds_ang": ["Ge–Cl 2.49", "Ge–O 2.48"]}, {"between": ["the products' complex", "an adduct"], "is_a_saddle": true, "energy_kJ_per_mol": 81.7, "changing_bonds_ang": ["Ge–O 2.47", "Ge–Cl 2.52"]}, {"between": ["an adduct", "an adduct"], "is_a_saddle": true, "energy_kJ_per_mol": 93.9, "changing_bonds_ang": ["O–H 1.63", "O–H 1.30", "O–H 1.14"]}, {"between": ["the products' complex", "an adduct"], "is_a_saddle": true, "energy_kJ_per_mol": 95.6, "changing_bonds_ang": ["Ge–O 2.00", "Ge–Cl 2.50", "O–H 1.59", "O–H 1.32", "O–H 1.12", "O–H 1.02"]}, {"between": ["the products' complex", "an adduct"], "is_a_saddle": true, "energy_kJ_per_mol": 95.8, "changing_bonds_ang": ["Ge–O 2.39"]}, {"between": ["the reactants' complex", "an adduct"], "is_a_saddle": true, "energy_kJ_per_mol": 98.0, "changing_bonds_ang": ["Ge–Cl 2.52", "O–H 1.16", "O–H 1.26"]}]}, "starts_in_the_search": 9477, "series": ["Ge–OSiH₃, with OH or F on the centre, in which what changes is the number of F groups on the centre", "Ge(OH)₃–OSiH₃ with each etchant"], "structures_ang": {"the separate cluster": ["O 1.865 -1.162 -1.121", "Ge 0.266 -0.451 -0.840", "O -0.191 0.815 -1.991", "O -1.086 -1.580 -1.021", "O 0.420 0.152 0.808", "Si -0.483 0.978 1.921", "H 1.944 -1.561 -2.004", "H 0.478 1.516 -2.065", "H -0.996 -2.368 -0.460", "H -0.630 2.396 1.510", "H 0.240 0.899 3.210", "H -1.827 0.366 2.054"], "the reactants' complex": ["O 0.492 -0.190 -1.708", "Ge -0.336 -1.154 -0.475", "O 0.804 -2.006 0.587", "O -1.570 -0.254 0.418", "O -1.196 -2.408 -1.370", "Si -2.719 -3.043 -1.400", "Cl 2.418 0.043 2.298", "O 2.304 1.450 -0.478", "O 0.405 3.365 0.091", "O -0.384 1.542 2.026", "H 1.179 0.403 -1.309", "H 1.335 -1.381 1.144", "H -1.163 0.421 1.034", "H -3.700 -2.030 -1.861", "H -3.116 -3.521 -0.052", "H -2.697 -4.182 -2.346", "H 3.177 1.585 -0.877", "H 2.468 1.017 0.397", "H 0.801 4.178 0.439", "H 1.168 2.799 -0.173", "H -0.146 2.265 1.398", "H 0.475 1.100 2.216"], "saddle 1": ["O 0.256 1.601 2.433", "Ge 0.591 0.958 0.800", "O 1.842 -0.289 0.658", "O 0.325 2.004 -0.637", "O -0.946 0.001 0.634", "Si -2.121 -0.393 1.719", "Cl 2.717 2.722 1.078", "O 0.338 0.706 -3.097", "O -0.992 -1.361 -1.791", "O 1.038 -2.645 -0.470", "H 0.975 2.214 2.667", "H 1.480 -1.145 0.303", "H 1.042 2.665 -0.646", "H -2.884 0.804 2.154", "H -1.550 -1.059 2.917", "H -3.042 -1.332 1.034", "H 0.382 1.201 -2.245", "H 1.259 0.486 -3.303", "H -1.100 -0.849 -0.959", "H -0.529 -0.721 -2.380", "H 0.632 -3.270 0.150", "H 0.287 -2.300 -1.017"], "intermediate 1": ["O 0.188 1.618 2.415", "Ge 0.660 1.067 0.765", "O 1.818 -0.279 0.582", "O 0.264 2.056 -0.701", "O -0.898 0.082 0.579", "Si -1.963 -0.472 1.698", "Cl 2.649 2.582 1.019", "O 0.481 0.702 -3.116", "O -1.002 -1.273 -1.815", "O 0.818 -2.699 -0.327", "H 0.870 2.212 2.767", "H 1.369 -1.124 0.328", "H 0.922 2.767 -0.777", "H -2.802 0.618 2.260", "H -1.281 -1.169 2.818", "H -2.855 -1.442 1.011", "H 0.446 1.213 -2.272", "H 1.415 0.468 -3.224", "H -1.069 -0.735 -0.991", "H -0.479 -0.690 -2.411", "H 0.304 -3.190 0.331", "H 0.144 -2.313 -0.939"], "saddle 2": ["O 1.401 1.607 1.653", "Ge 0.568 0.057 1.932", "O -1.205 0.070 1.956", "O 1.346 -1.394 1.282", "O 0.276 0.688 -0.605", "Si 1.370 0.299 -1.732", "Cl 0.981 -0.110 4.097", "O -0.413 -2.912 -0.138", "O -1.158 2.941 -0.540", "O -1.913 -0.674 -0.584", "H 1.222 1.797 0.709", "H -1.599 -0.179 1.084", "H 0.719 -1.944 0.737", "H 1.240 -1.114 -2.200", "H 2.772 0.462 -1.243", "H 1.248 1.158 -2.951", "H -0.013 -3.220 -0.966", "H -1.059 -2.219 -0.411", "H -1.434 3.002 0.386", "H -0.610 2.108 -0.580", "H -1.104 -0.088 -0.751", "H -2.635 -0.338 -1.136"], "the products' complex": ["O -1.798 -1.580 1.678", "Ge -0.356 -1.541 0.606", "O 0.317 0.023 1.327", "O -0.480 -0.768 -1.014", "O 1.833 1.558 -0.254", "Si 2.178 1.102 -1.800", "Cl -1.280 -3.640 -0.488", "O 1.092 -2.514 1.035", "O -1.896 1.668 -1.100", "O -1.452 2.095 1.659", "H 1.259 0.970 0.309", "H 0.780 -0.133 2.165", "H -0.829 -1.407 -1.656", "H 3.316 1.953 -2.230", "H 2.583 -0.324 -1.881", "H 1.045 1.334 -2.731", "H 0.964 -3.434 0.752", "H -1.810 1.936 -0.160", "H -1.407 0.819 -1.133", "H -0.923 2.884 1.845", "H -2.340 -2.357 1.465", "H -0.796 1.356 1.605"]}, "run_times": ["search by a learned potential (OrbMol-v2) plus a model of solvation, 3 runs (10 to 22 atoms): 72 to 1,110 s each on 16 vCPUs (AMD EPYC, Intel Xeon).", "convergence of saddles, with the descents to their ends, by B3LYP-D4 in C-PCM water, in PySCF, 9 runs (22 atoms): 441 to 733 s each on 8 vCPUs (AMD EPYC, Intel Xeon).", "relaxation of the lowest candidates by B3LYP-D4 in C-PCM water, in PySCF, 3 runs (22 atoms): 282 to 524 s each on 8 vCPUs (AMD EPYC, Intel Xeon).", "vibrations by B3LYP-D4 in C-PCM water, in PySCF, 5 runs (22 atoms): 542 to 712 s each on 16 vCPUs (AMD EPYC, Intel Xeon).", "def2-TZVPD single points in PySCF, in four functionals in SMD water, and in ωB97M-V also in C-PCM and a vacuum, 17 runs (2 to 22 atoms): 9 to 1,076 s each on 4 vCPUs (AMD EPYC, Intel Xeon).", "relaxation of the lowest candidates by B3LYP-D4 in C-PCM water, in PySCF, 5 runs (2 to 12 atoms): 16 to 307 s each on 4 vCPUs (AMD EPYC, Intel Xeon).", "vibrations by B3LYP-D4 in C-PCM water, in PySCF, 5 runs (2 to 12 atoms): 7 to 275 s each on 4 vCPUs (AMD EPYC).", "search by a learned potential (OrbMol-v2) plus a model of solvation, 3 runs (2 to 8 atoms): 9 to 186 s each on 4 vCPUs (AMD EPYC)."]}